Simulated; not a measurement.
{"formula": "ZrSnTe", "space_group": "P4/nmm", "property": "Seebeck coefficient against doping and temperature", "of": {"carriers": "electrons"}, "method": {"name": "Boltzmann equation at a constant relaxation time, on r²SCAN's bands with spin–orbit coupling", "program": "The DFT code and BoltzTraP2 26.3.1", "known_error": "In our tests on six undoped semimetals at 300 K, it had the wrong sign in four, and missed the measured coefficients by 9 to 177 μV/K. In later tests with the DFT code on ScAs and WSi₂, whose bands overlap by over 1 eV, it had the right signs, and missed their small coefficients by up to 7 μV/K. Our only test on a doped crystal whose bands overlap by over 0.1 eV in r²SCAN was Cu₃SbSe₄, which is really a semiconductor, and there it missed measured coefficients by up to 340 μV/K."}, "notes": ["BoltzTraP2 interpolated the bands from 668 k-points that symmetry leaves distinct, and misses further points near the edges by about 9 meV.", "Each mass is that of one parabolic band with as many electrons and the same conductivity or Seebeck coefficient. Those are of the electrons alone, and count the undoped crystal's own among them.", "The values without an axis are for grains of all orientations side by side.", "While one sign of carrier conducts, the coefficient depends on how the relaxation time changes with energy, and not on its length. The second set of values has scattering in proportion to the density of states, which in doped crystals missed measurements by more, nearly always falling short, and sometimes had the wrong sign. Among undoped semimetals it had the measured sign in CoSi, NbP, NbAs, TaAs and ScAs, but on r²SCAN's bands not in Fe₂VAl.", "Doping only moves the Fermi level in the static crystal's bands, which is crude at 10²¹ per cm³. Phonon drag and polarons are left out, and whether the crystal can be so doped or so heated isn't calculated."], "caution": "Some of these results are doubtful; see the notes after them.", "structure": {"origin_choice": 2, "cell": {"a": 4.095, "c": 8.785}, "sites": [["Zr", "2c", 0.25, 0.25, 0.2635], ["Sn", "2a", 0.75, 0.25, 0], ["Te", "2c", 0.25, 0.25, 0.6198]], "relaxed_in": "r²SCAN", "starting_structure": "a calculated one from the Materials Project"}, "values": {"net_doping_per_cm3": [1e+18, 1e+19, 1e+20, 1e+21], "seebeck_coefficient_microvolt_per_K": {"300 K": [6, 4, -12, -33], "600 K": [17, 16, 8, -31], "900 K": [24, 24, 20, -12]}, "seebeck_coefficient_with_scattering_by_density_of_states_microvolt_per_K": {"300 K": [19, 18, 10, -19], "600 K": [38, 37, 32, -4], "900 K": [50, 50, 47, 21]}, "seebeck_coefficient_by_axis_microvolt_per_K": {"a": {"300 K": [8, 7, -11, -34], "600 K": [19, 18, 10, -31], "900 K": [26, 26, 22, -12]}, "c": {"300 K": [-38, -38, -43, -18], "600 K": [-27, -28, -31, -27], "900 K": [-18, -18, -20, -24]}}, "conductivity_over_relaxation_time_1e18_per_ohm_m_s": {"300 K": [82, 82, 83, 140], "600 K": [120, 120, 110, 140], "900 K": [140, 140, 140, 140]}, "conductivity_over_relaxation_time_by_axis_1e18_per_ohm_m_s": {"a": {"300 K": [120, 120, 120, 210], "600 K": [170, 170, 160, 190], "900 K": [200, 200, 200, 200]}, "c": {"300 K": [12, 12, 13, 21], "600 K": [14, 14, 15, 19], "900 K": [16, 16, 16, 18]}}, "undoped_seebeck_coefficient_microvolt_per_K": {"300 K": 6, "600 K": 17, "900 K": 24}, "undoped_seebeck_coefficient_with_scattering_by_density_of_states_microvolt_per_K": {"300 K": 19, "600 K": 38, "900 K": 50}, "undoped_seebeck_coefficient_by_axis_microvolt_per_K": {"a": {"300 K": 9, "600 K": 19, "900 K": 26}, "c": {"300 K": -38, "600 K": -27, "900 K": -18}}, "undoped_conductivity_over_relaxation_time_1e18_per_ohm_m_s": {"300 K": 82, "600 K": 120, "900 K": 140}, "undoped_conductivity_over_relaxation_time_by_axis_1e18_per_ohm_m_s": {"a": {"300 K": 120, "600 K": 170, "900 K": 200}, "c": {"300 K": 12, "600 K": 14, "900 K": 16}}, "undoped_carriers_of_each_sign_per_cm3": {"300 K": 2.1e+20, "600 K": 3.5e+20, "900 K": 5.2e+20}, "fermi_level_above_the_conduction_band_bottom_eV": {"300 K": [0.09, 0.09, 0.1, 0.19], "600 K": [0.08, 0.09, 0.1, 0.19], "900 K": [0.08, 0.08, 0.09, 0.18]}, "conductivity_mass_in_electron_masses": {"300 K": [0.14, 0.14, 0.15, 0.21], "600 K": [0.19, 0.19, 0.2, 0.26], "900 K": [0.25, 0.25, 0.26, 0.32]}, "seebeck_mass_in_electron_masses": {"300 K": [1.6, 1.6, 1.7, 1.4], "600 K": [1.5, 1.5, 1.5, 1.2], "900 K": [1.4, 1.4, 1.3, 1.1]}, "highest_power_factor_over_relaxation_time_1e10_W_per_m_K2_s": {"300 K": 24, "600 K": 13, "900 K": 2.1}, "doping_at_that_power_factor_per_cm3": {"300 K": 6e+20, "600 K": 1e+21, "900 K": 1e+21}, "seebeck_coefficient_at_that_power_factor_microvolt_per_K": {"300 K": -45, "600 K": -31, "900 K": -12}, "overlap_of_these_bands_eV": 0.23}, "ground_state": {"method": "r²SCAN", "program": "dft", "energy_above_hull_meV_per_atom": 0, "magnetic_order": "none"}, "notes_on_the_results": {"notes": ["The undoped crystal's own electrons and holes change the coefficient by 10 μV/K or more up to 10²⁰ per cm³ at 300 K, up to 10²¹ at 600 K and up to 10²¹ at 900 K, and the second set's often at heavier doping and lower temperature too. Those values, of which some even have their sign reversed, hang on the overlap, and on giving electrons and holes the same relaxation time. r²SCAN can close a real gap. HSE06 gives these bands no gap.", "The bands have an overlap of 0.23 eV, against an overlap of 0.24 eV without spin–orbit coupling. A narrow gap or an overlap can change much with the method, and these results with it.", "Within 0.3 eV of their bottom, the conduction bands have minima at a point near k = (0.17, 0.15, 0.5) (4 valleys), at a point near k = (0.2, 0.2, 0) (4 valleys, 0.08 eV higher) and at a point near k = (0.36, 0.02, 0.02) (4 valleys, 0.12 eV higher). Here k is in the reciprocal axes of the conventional cell. Valleys with a barrier of under 15 meV between them count as one.", "If the real crystal has a gap, even HSE06 may leave it too narrow or closed, since the structure was relaxed without one, which can move the bonds that set it.", "The undoped values hang on the overlap, and the coefficient above all on the assumption that electrons and holes have the same relaxation time.", "The highest power factor is sought among the dopings of 10¹⁷ to 10²¹ per cm³ that give the coefficient the carriers' own sign, and leave the Fermi level within 0.5 eV of the overlap. At 600 and 900 K it is still rising at one of those limits. At 300, 600 and 900 K its coefficient is under 100 μV/K in size, so the carriers' own conduction of heat would leave a poor thermoelectric."]}, "run_times": {"this_property": ["r²SCAN+SOC single point with band energies, 4 runs (6 atoms, 384 k-points): from 13 s (bands at 40 k-points) to 46 s (bands at 264 k-points) on 16 vCPUs, summing to 1.8 min.", "BoltzTraP2, band interpolation and Boltzmann transport (6 atoms, 9 bands, 668 irreducible k-points): 19 s on 4 vCPUs (Intel Xeon).", "BoltzTraP2, band interpolation and search for valleys (6 atoms, 9 bands, 668 irreducible k-points): 17 s on 4 vCPUs (Intel Xeon).", "Together these used 30 vCPU-minutes."]}}